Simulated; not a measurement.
{"formula": "Ra2B5O9I", "space_group": "Pnn2", "property": "point defect", "of": {"defect": "interstitial O"}, "method": {"name": "HSE06 supercell at one k-point, with the atoms held where r²SCAN left them after a search in PBEsol, and corrected for its size", "program": "VASP 6.6.1, with our DFT code for the band gap and the permittivities, and pydefect 0.10.1 for the correction", "known_error": "This sort of defect wasn't checked systematically, but donors' levels deeper than 0.1 eV were 0.3 eV from measured ones on average, and anion vacancies' 0.5 eV."}, "notes": ["Charges from +2 to −2 were calculated, in a supercell of 136 atoms whose images lie 13.5 Å apart. There, at one mean-value k-point, away from Γ, VASP relaxed 16 defect structures with PBEsol, and then, with r²SCAN, the best at each charge that the defect held. A relaxation stops, often at its first step in the second functional, once it is predicted to gain under 4 meV more in the first or 8 meV in the second, and that gain is counted. One that runs out of steps may have up to 50 meV left. The size correction (after Kumagai and Oba) uses a static permittivity of 6.8 to 7.4 by axis.", "Only its likeliest places were calculated, so a lower one may have been missed. Only the nearest neighbours are listed, so longer bonds may be left out.", "The remaining notes are on the crystal's structure and ground state.", "Nearly all the compounds of Ra from which the hull is built are copies of like elements' compounds, so a missing competing phase is likelier than usual.", "The gap in r²SCAN is typically 20 to 30% too narrow, by our tests.", "With spin–orbit coupling a gap in r²SCAN is usually too narrow, so it needn't be nearer the real one than the gap without."], "caution": "Some of these results are doubtful; see the notes after them.", "values": {"host_band_gap_eV": 5.35, "stable_charges": null, "transition_levels": [{"charges": "+2/0", "above_valence_band_eV": null, "below_conduction_band_eV": null}, {"charges": "0/-2", "above_valence_band_eV": 2.56, "below_conduction_band_eV": 2.78}]}, "structure": {"cell": {"a": 12.027, "b": 11.881, "c": 6.745}, "sites": [["Ra", "4c", 0.0218, 0.2125, 0], ["Ra", "4c", 0.2235, 0.5451, 0.1549], ["B", "4c", 0.0477, 0.7324, 0.4697], ["B", "4c", 0.1763, 0.2963, 0.5], ["B", "4c", 0.216, 0.7156, 0.6782], ["B", "4c", 0.232, 0.8121, 0.3431], ["B", "4c", 0.2571, 0.9851, 0.1334], ["O", "4c", 0.062, 0.2763, 0.418], ["O", "4c", 0.0923, 0.7193, 0.654], ["O", "4c", 0.1212, 0.7542, 0.3134], ["O", "4c", 0.1851, 0.2625, 0.7092], ["O", "4c", 0.1997, 0.4193, 0.4837], ["O", "4c", 0.2168, 0.9342, 0.3009], ["O", "4c", 0.2417, 0.7301, 0.8853], ["O", "4c", 0.2432, 0.0989, 0.0977], ["O", "4c", 0.2326, 0.3, 0.0496], ["I", "2a", 0, 0, 0.6393], ["I", "2b", 0, 0.5, -0.1325]], "relaxed_in": "r²SCAN", "starting_structure": "a guess, made by putting other elements into a known structure and scaling its cell"}, "ground_state": {"method": "r²SCAN", "program": "our DFT code", "energy_above_hull_meV_per_atom": 8, "magnetic_order": "none"}, "notes_on_the_results": {"notes": ["VASP then ran HSE06 on five of the defect's structures and on the perfect cell, with the atoms held. Those are the states that were stable in r²SCAN or might become so, and the hybrid hasn't tested any other charge. The valence-band top is the perfect cell's highest level, moved by r²SCAN's step from its k-point to the true top, and the gap of 5.3 eV is HSE06's by our DFT code. These values leave out spin–orbit coupling, which narrows the ground state's gap by 0.15 eV.", "The study in r²SCAN has these doubts. At a charge of +2, but for the move of the valence-band top to HSE06's, holes are bound hardly more deeply than in the perfect crystal, if at all, and may lie on the host. So that charge isn't counted. Whether a charge more positive than 0 is stable isn't known, since that turns on an energy that this method can't give. The hybrid ran only on its structures, so a level beside a charge of +2 isn't settled here either.", "As the Fermi level rises through the gap, the defect's charge seems to go from +2 to 0, then −2. (+2/0) isn't settled, and came out 0.44 eV above the valence-band top and 4.91 eV below the conduction-band bottom. It takes more than one electron at once (negative U), and there the charge +1 lies 0.23 eV higher. (0/−2) lies 2.56 eV above the valence-band top and 2.78 eV below the conduction-band bottom. It takes more than one electron at once (negative U), and there the charge −1 lies 0.60 eV higher.", "Counting from the valence-band top, the study from r²SCAN's energies, in the same gap, has (+2/0) at 0.52 eV; (0/−2) at 2.55 eV. Not all of that study's levels are settled.", "At a charge of −2, it has 1 B at 1.44 Å, and one I atom has moved 0.7 Å away from it. At a charge of 0, it has 1 I at 1.96 Å. At a charge of +2, it has 1 I at 1.86 Å, and one I atom has moved 1.3 Å away from it.", "HSE06 often makes so wide a gap too narrow, by a few tenths of an eV or, in the widest, by over 2 eV, so levels may lie further from one edge or both than is given, and one just inside the true gap may be missed.", "The remaining notes are on the crystal's structure and ground state.", "The crystal's relaxation moved far from the starting structure.", "The ground state's band edges weren't searched for again with spin–orbit coupling, so its gap with that may be too wide."]}, "run_times": {"this_property": ["Our DFT code, r²SCAN single point (68 atoms, 12 k-points): 42 s on 16 vCPUs (Intel Xeon).", "Our DFT code, HSE06 single point with band energies (68 atoms, 4 k-points, bands at 1 k-point): 6.4 min on 32 vCPUs (Intel Xeon).", "Our DFT code, r²SCAN single point with band energies (68 atoms, 45 k-points, bands at 4 k-points): 2.2 min on 16 vCPUs (Intel Xeon).", "Our DFT code, r²SCAN DFPT Γ-point phonons, permittivity and Born charges with their ground state (68 atoms, 12 k-points, 96-point k-mesh for the field's response in a reduced basis): 90 min on 32 vCPUs (Intel Xeon).", "pydefect, finite-size charge corrections, 21 runs: 2 to 3 s each on 4 vCPUs, summing to 47 s.", "Its runs, timed or not, include those on the perfect crystal, and the semilocal search for the defect's structures."]}}